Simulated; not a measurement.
{"material": "amorphous SiO₂/largely crystalline HfO₂ with an oxide layer of 75% P and 25% Ti", "family": "dipole layers between amorphous silica and largely crystalline hafnia", "design": {"dopant": "P", "codopant": "Ti", "share": 25}, "added_cations_1e14_per_cm2": {"P": 5.44, "Ti": 1.81}, "method": "Learned potentials made this structure. NEP89 quenched the two films, and PET-MAD relaxed them, and then, with every mass set to 25 u, melted the middle of the stack at 5000 K, held it at 3200 K for 4.5 ps, cooled it to 1400 K in 9 ps and then to 100 K, and relaxed it. r²SCAN at 500 eV (PAW, Γ point, dipole correction) then relaxed it for up to 12 steps, towards 0.12 eV/Å. Atoms tagged 0 stayed where the potentials put them, and those tagged 2 moved as one body. The undoped stacks' and crystalline oxides' values were calculated beforehand in the DFT code, with the same PAW files. A threshold shift is the vacuum step of a blank, which is the same stack with a layer of HfO₂, less this stack's. Each film's order is measured by the strongest Bragg peak of its outermost 12 cations, which is 1 in a perfect crystal. With only that many atoms, even a glass has a sizeable peak by chance. They are mostly atoms that are held during the melt, so either film can be less ordered nearer the layer. A cell counts only if a chain of bonds to oxygen joins the silica to the hafnia. By our own rule, a bond is within 1.25 times the sum of two covalent radii, or 3.1 Å for Ag, Cd, Hg, Tl, Pb, Bi and Po. This test wasn't applied to the blank's cells, or to those of the check against measurements. In trials with P alone, no chain of bonds joined the silica to the hafnia in 3 of 16 cells. The shift of such a cell is that of two separate faces with the oxide between them, and not of a bonded gate stack.", "check_against_measurements": "This method missed its check: for six elements, differences between mean shifts were 0.32 V off, where 0.25 was allowed and predicting no change gives 0.44. That supports a large change's direction, and not its size. The other quantities are unchecked. No measured shift was compared for P. Measured with Ti alone, in other stacks: about +0.25 V for 1 nm of its oxide (Maeng et al., Applied Physics Letters 96, 082905, 2010).", "limits": "There is no silicon channel, gate metal or fixed charge, and the layer was put at the interface by hand. The potentials have no explicit long-range electrostatics. PET-MAD's energies favour large dipoles more than r²SCAN's do, so it probably exaggerates differences between layers. The slab's free faces can set its gap. The melt's height is fixed by an assumed volume for each oxide, which the added thickness mostly repeats.", "zero_of_the_shifts": "The blank only adds HfO₂ to HfO₂, which should shift nothing, yet its vacuum step lies 0.26 ± 0.05 V from that of the stack with no layer, for an unknown cause. So the zero of these shifts is unsure by about that much, and those from the blank were mostly more negative than the measured ones.", "threshold_shift_of_all_cells_V": {"mean": -0.419, "standard_error": 0.09, "cells": 112, "mean_from_the_stack_with_no_layer": -0.178}, "r2SCAN": {"vacuum_step_hafnia_less_silica_eV": 0.121, "slab_gap_eV": 2.167, "highest_filled_state_shares": {"O": 0.95, "Si": 0.0, "Hf": 0.05, "P": 0.0, "Ti": 0.0}, "lowest_empty_state_shares": {"O": 0.2, "Si": 0.02, "Hf": 0.0, "P": 0.0, "Ti": 0.77}, "threshold_shift_V": -1.51, "largest_force_left_eV_per_angstrom": 0.082, "dopants": {"P": {"effective_coordination_number": 3.9, "oxygen_bond_angstrom": 1.535, "share_of_its_oxygens_on_Si": 0.22, "share_of_its_oxygens_on_Hf": 0.61}, "Ti": {"effective_coordination_number": 4.24, "oxygen_bond_angstrom": 1.872, "share_of_its_oxygens_on_Si": 0.3, "share_of_its_oxygens_on_Hf": 0.6}}, "strongest_Bragg_peak_of_the_outermost": {"Hf": 1.0, "Si": 0.52}, "fewest_bonds_to_cut_to_part_the_films": 6, "Si_O_Si_bridges": 43, "oxygens_on_one_Si": 10, "O_O_bonds": 0}, "structure_from_the_learned_potentials": {"cell_angstrom": [10.5, 10.5, 30.0], "elements": "O O O Si O O Si Si O O O O O O Si O O Si Si O O O Si O O Si Si Si Si O O O Si Si O O O O O O O O O Si O Si O O O O O O Si Si Si O Si O Si O Si O O Si O Si Si O O O O O O O Hf O O O Hf O O O Hf O O O O Hf Hf Hf O Hf Hf Hf O Hf Hf O Hf O Hf Hf O O O Hf Hf O O O O O Hf O O O Hf O O O Hf Hf O Hf O Hf Hf O O O O O O O O O Hf O O O O O O O P O O Ti P O P O O O O O O O O O Ti O P P P O O O O O O", "tags": "001010111011001110000110000011110101011110001100110011000111111100001100212122211211121222112121112111212212211112122212222121111112221122221212111111111111111111111111111", "positions_angstrom": [[1.993, 1.491, 8.892], [4.124, 2.274, 7.495], [7.624, 10.426, 12.422], [9.264, 4.665, 5.971], [8.913, 9.325, 10.385], [5.684, 2.677, 5.464], [4.458, 10.072, 9.499], [3.551, 3.958, 11.236], [7.736, 1.048, 10.085], [8.797, 4.752, 7.525], [0.268, 1.722, 11.446], [0.822, 5.764, 9.743], [2.145, 7.383, 7.955], [10.11, 0.345, 8.647], [6.2, 5.314, 10.81], [1.768, 10.222, 11.578], [3.468, 3.647, 9.663], [0.971, 0.713, 7.884], [4.201, 2.12, 5.889], [4.209, 0.537, 5.527], [8.827, 8.846, 5.98], [3.386, 2.579, 12.061], [8.632, 10.462, 9.243], [0.707, 1.694, 6.602], [6.186, 9.282, 5.96], [2.077, 8.446, 6.722], [9.853, 7.606, 6.29], [4.667, 9.713, 6.348], [4.433, 1.363, 11.854], [5.736, 7.8, 12.763], [5.054, 4.447, 11.524], [6.823, 4.628, 9.461], [0.854, 7.152, 8.92], [9.623, 3.002, 11.116], [7.365, 2.613, 7.594], [5.455, 6.691, 10.389], [4.688, 10.034, 7.936], [3.013, 9.41, 9.542], [8.366, 7.025, 14.848], [0.903, 8.238, 10.134], [3.983, 0.267, 12.969], [10.065, 7.369, 7.916], [2.804, 2.816, 5.316], [7.881, 3.848, 8.512], [4.369, 0.987, 10.266], [7.398, 1.338, 11.673], [1.689, 9.894, 7.327], [1.978, 3.761, 7.593], [0.593, 6.74, 12.287], [7.263, 5.62, 12.03], [3.549, 8.567, 6.047], [7.71, 10.076, 7.984], [3.107, 0.627, 14.318], [0.927, 5.493, 11.361], [2.926, 2.761, 8.462], [8.186, 3.61, 5.298], [1.425, 3.113, 6.208], [5.44, 9.213, 10.474], [8.778, 9.392, 11.999], [8.6, 7.951, 12.655], [4.96, 7.916, 11.336], [8.424, 2.527, 12.088], [5.944, 1.866, 12.024], [2.22, 8.859, 10.79], [9.304, 6.249, 5.554], [7.235, 2.443, 5.972], [7.643, 9.903, 6.373], [7.726, 0.898, 5.681], [9.062, 3.269, 9.613], [2.438, 5.001, 11.689], [0.268, 4.088, 5.637], [0.856, 7.983, 5.739], [8.209, 4.848, 24.65], [9.246, 8.222, 21.019], [1.665, 3.095, 24.274], [6.366, 6.984, 19.704], [8.207, 1.349, 24.646], [0.194, 10.096, 22.889], [9.58, 8.346, 23.175], [3.94, 1.489, 20.819], [2.882, 10.014, 15.407], [0.192, 3.098, 22.887], [7.569, 6.906, 16.745], [3.095, 1.198, 18.172], [9.339, 4.843, 21.078], [2.916, 10.103, 22.691], [5.919, 7.907, 17.147], [1.666, 10.096, 24.276], [1.666, 6.595, 24.27], [6.916, 6.596, 24.278], [2.309, 3.278, 16.796], [5.352, 5.103, 19.455], [4.332, 8.348, 23.172], [2.964, 10.113, 20.374], [2.96, 8.348, 24.642], [4.956, 8.276, 18.808], [8.189, 6.479, 20.605], [0.726, 8.381, 15.063], [6.913, 3.096, 24.275], [2.132, 7.129, 16.934], [8.267, 3.08, 20.523], [2.581, 3.479, 20.707], [0.517, 1.347, 24.702], [10.484, 10.354, 16.658], [2.96, 4.846, 24.64], [9.58, 1.346, 23.175], [1.741, 9.036, 16.768], [5.769, 8.35, 24.702], [5.442, 3.095, 22.884], [3.052, 9.091, 18.522], [5.284, 10.242, 19.318], [10.123, 10.13, 12.712], [10.329, 7.062, 14.109], [2.918, 6.598, 22.686], [1.456, 2.86, 19.12], [5.444, 6.598, 22.888], [4.327, 1.346, 23.175], [0.519, 4.849, 24.7], [8.57, 4.993, 16.537], [8.168, 10.097, 22.691], [6.915, 10.096, 24.274], [9.578, 4.847, 23.175], [8.21, 8.346, 24.648], [1.848, 5.317, 16.381], [0.519, 8.344, 24.701], [2.52, 6.922, 20.649], [10.2, 9.982, 20.395], [0.22, 8.839, 18.482], [6.2, 5.96, 15.051], [1.302, 0.598, 20.407], [0.707, 5.484, 14.852], [8.166, 6.596, 22.692], [0.194, 6.596, 22.88], [5.768, 4.846, 24.699], [4.09, 8.361, 21.005], [4.195, 4.722, 21.072], [4.331, 4.846, 23.17], [5.766, 1.346, 24.701], [2.913, 3.092, 22.687], [2.959, 1.348, 24.65], [6.935, 4.759, 20.592], [8.164, 3.1, 22.69], [1.618, 5.152, 20.688], [5.446, 10.097, 22.882], [9.316, 4.872, 17.858], [3.866, 1.897, 15.032], [6.287, 1.146, 14.88], [7.135, 6.831, 13.386], [2.584, 2.627, 18.12], [8.631, 8.608, 17.041], [0.782, 0.586, 12.37], [10.392, 4.277, 11.673], [8.948, 3.633, 18.661], [1.548, 1.053, 13.619], [3.868, 5.248, 15.755], [0.315, 5.042, 17.717], [5.68, 3.56, 15.323], [8.953, 10.447, 18.767], [3.865, 6.494, 19.117], [8.72, 6.191, 18.562], [5.083, 1.5, 19.095], [5.877, 5.122, 17.338], [9.614, 9.61, 17.665], [5.361, 1.98, 15.639], [5.334, 4.976, 15.887], [1.45, 8.564, 20.765], [6.488, 2.392, 19.723], [9.316, 1.376, 21.047], [5.373, 1.888, 17.157], [3.81, 3.438, 18.879], [3.327, 7.97, 11.593]]}, "structure_after_r2SCAN": {"cell_angstrom": [10.5, 10.5, 30.0], "elements": "O O O Si O O Si Si O O O O O O Si O O Si Si O O O Si O O Si Si Si Si O O O Si Si O O O O O O O O O Si O Si O O O O O O Si Si Si O Si O Si O Si O O Si O Si Si O O O O O O O Hf O O O Hf O O O Hf O O O O Hf Hf Hf O Hf Hf Hf O Hf Hf O Hf O Hf Hf O O O Hf Hf O O O O O Hf O O O Hf O O O Hf Hf O Hf O Hf Hf O O O O O O O O O Hf O O O O O O O P O O Ti P O P O O O O O O O O O Ti O P P P O O O O O O", "tags": "001010111011001110000110000011110101011110001100110011000111111100001100212122211211121222112121112111212212211112122212222121111112221122221212111111111111111111111111111", "positions_angstrom": [[1.993, 1.491, 8.892], [4.124, 2.274, 7.495], [7.558, 10.397, 12.387], [9.264, 4.665, 5.971], [8.867, 9.307, 10.349], [5.684, 2.677, 5.464], [4.433, 10.064, 9.491], [3.528, 3.937, 11.242], [7.738, 1.059, 10.084], [8.797, 4.752, 7.525], [0.198, 1.694, 11.396], [0.849, 5.742, 9.696], [2.145, 7.383, 7.955], [10.11, 0.345, 8.647], [6.146, 5.293, 10.755], [1.693, 10.214, 11.517], [3.451, 3.646, 9.664], [0.971, 0.713, 7.884], [4.201, 2.12, 5.889], [4.209, 0.537, 5.527], [8.827, 8.846, 5.98], [3.35, 2.551, 12.045], [8.626, 10.471, 9.242], [0.707, 1.694, 6.602], [6.186, 9.282, 5.96], [2.077, 8.446, 6.722], [9.853, 7.606, 6.29], [4.667, 9.713, 6.348], [4.392, 1.332, 11.834], [5.642, 7.801, 12.71], [5.034, 4.417, 11.513], [6.772, 4.616, 9.404], [0.854, 7.152, 8.92], [9.581, 2.988, 11.116], [7.365, 2.613, 7.594], [5.357, 6.646, 10.334], [4.688, 10.034, 7.936], [2.982, 9.422, 9.524], [8.158, 6.95, 14.738], [0.855, 8.262, 10.089], [3.902, 0.186, 12.873], [10.065, 7.369, 7.916], [2.804, 2.816, 5.316], [7.881, 3.848, 8.512], [4.361, 0.984, 10.235], [7.362, 1.328, 11.675], [1.689, 9.894, 7.327], [1.978, 3.761, 7.593], [0.529, 6.751, 12.153], [7.242, 5.595, 11.929], [3.549, 8.567, 6.047], [7.71, 10.076, 7.984], [3.003, 0.494, 14.228], [0.914, 5.467, 11.316], [2.926, 2.761, 8.462], [8.186, 3.61, 5.298], [1.425, 3.113, 6.208], [5.404, 9.173, 10.435], [8.705, 9.359, 11.962], [8.512, 7.908, 12.57], [4.89, 7.883, 11.283], [8.379, 2.527, 12.088], [5.9, 1.843, 12.009], [2.174, 8.856, 10.757], [9.304, 6.249, 5.554], [7.235, 2.443, 5.972], [7.643, 9.903, 6.373], [7.726, 0.898, 5.681], [9.031, 3.278, 9.612], [2.417, 4.987, 11.686], [0.268, 4.088, 5.637], [0.856, 7.983, 5.739], [7.798, 4.763, 24.359], [8.868, 8.142, 20.714], [1.254, 3.01, 23.983], [6.069, 6.9, 19.338], [7.796, 1.264, 24.355], [-0.217, 10.011, 22.598], [9.169, 8.26, 22.884], [3.58, 1.384, 20.548], [2.714, 9.839, 15.245], [-0.219, 3.012, 22.596], [7.25, 6.837, 16.607], [2.848, 1.086, 17.851], [8.976, 4.76, 20.794], [2.506, 10.018, 22.4], [5.57, 7.832, 16.83], [1.255, 10.011, 23.986], [1.255, 6.51, 23.979], [6.506, 6.511, 23.987], [2.063, 3.149, 16.484], [4.984, 5.01, 19.178], [3.921, 8.263, 22.882], [2.611, 10.003, 20.129], [2.549, 8.263, 24.352], [4.632, 8.179, 18.52], [7.843, 6.391, 20.325], [0.531, 8.294, 14.803], [6.502, 3.01, 23.984], [1.794, 6.985, 16.718], [7.927, 2.984, 20.258], [2.203, 3.386, 20.41], [0.106, 1.262, 24.412], [10.176, 10.228, 16.333], [2.549, 4.76, 24.35], [9.169, 1.261, 22.884], [1.455, 8.908, 16.565], [5.358, 8.265, 24.412], [5.031, 3.01, 22.594], [2.72, 8.979, 18.265], [4.953, 10.118, 19.079], [10.045, 10.109, 12.657], [10.114, 6.974, 13.917], [2.507, 6.513, 22.396], [1.168, 2.724, 18.778], [5.033, 6.513, 22.597], [3.916, 1.26, 22.884], [0.108, 4.764, 24.409], [8.196, 4.874, 16.28], [7.757, 10.011, 22.401], [6.504, 10.011, 23.984], [9.167, 4.762, 22.884], [7.799, 8.261, 24.357], [1.567, 5.178, 16.119], [0.108, 8.258, 24.41], [2.155, 6.823, 20.358], [9.842, 9.915, 20.135], [-0.092, 8.769, 18.208], [5.944, 5.863, 14.806], [0.961, 0.502, 20.089], [0.458, 5.338, 14.582], [7.755, 6.511, 22.401], [-0.217, 6.51, 22.59], [5.357, 4.761, 24.409], [3.733, 8.244, 20.718], [3.806, 4.638, 20.779], [3.92, 4.761, 22.88], [5.355, 1.26, 24.41], [2.502, 3.007, 22.397], [2.548, 1.263, 24.36], [6.58, 4.668, 20.271], [7.753, 3.015, 22.4], [1.25, 5.053, 20.336], [5.035, 10.012, 22.591], [8.988, 4.732, 17.568], [3.756, 1.75, 14.939], [6.207, 1.071, 14.787], [6.985, 6.756, 13.318], [2.323, 2.504, 17.814], [8.29, 8.543, 16.847], [0.701, 0.554, 12.317], [10.388, 4.249, 11.637], [8.616, 3.508, 18.386], [1.467, 1.021, 13.556], [3.604, 5.127, 15.442], [-0.014, 4.862, 17.378], [5.488, 3.47, 15.101], [8.683, 10.438, 18.46], [3.537, 6.409, 18.833], [8.456, 6.07, 18.297], [4.776, 1.382, 18.893], [5.549, 5.044, 17.092], [9.317, 9.551, 17.388], [5.249, 1.902, 15.504], [5.068, 4.878, 15.628], [1.094, 8.463, 20.5], [6.17, 2.214, 19.579], [8.972, 1.289, 20.766], [5.231, 1.873, 17.016], [3.511, 3.335, 18.6], [3.262, 7.94, 11.539]]}, "notes_on_the_results": {"note": "This is one small cell. Its step scatters from cell to cell by 0.6 to 1.2 V, depending on the layer, so only the mean of many is a prediction. A state's shares are as the DFT code divides it among the atoms, and another division would give other shares. In 32 of the 112 cells in the mean, cutting 3 bonds or fewer would part the two films. The other 80 have a mean shift of −0.44 ± 0.11 V."}, "run_times": ["melt and quench of 2 cells with the learned potential PET-MAD, 64 runs (171 atoms): 2,286 to 6,537 s each on 4 vCPUs (AMD EPYC, Intel Xeon).", "r²SCAN relaxation, 127 runs (171 atoms): 95 to 1,172 s each on 16 vCPUs (AMD EPYC, Intel Xeon).", "HSE06 single point, 3 runs (171 atoms): 509 to 821 s each on 16 vCPUs (AMD EPYC, Intel Xeon)."]}